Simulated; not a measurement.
{"formula": "Nb3I7Cl", "space_group": "P3m1", "property": "magnetic ground state among collinear orders", "method": {"name": "r²SCAN+rVV10", "program": "dft", "known_error": "On insulators without a U in our tests, it told rightly whether a magnet has a net moment or is an antiferromagnet in 124 of 135, missed measured ordered moments by 0.4 μB on average, and gave an order to 9 of 22 that really have none. Its competing phases and elements may have used any of our builds. Put on one zero, their energies agreed within 0.13 meV per atom in nine of ten, but about one magnetic run in fifty ended in another state."}, "notes": ["The moments are spins alone, and a site's is that within a sphere whose radius is about 0.4 of its atom's shortest bond.", "The values with spin–orbit coupling rest on a further run, with no atom moved and the spins started along c. All the others leave it out."], "caution": "Some of these results are doubtful; see the notes after them.", "values": {"magnetic_order": "antiferromagnetic", "kind_of_order_is_decided_in_this_method": true, "net_moment_μB_per_formula_unit": 0.0, "site_moments_μB": {"Nb": [0.17, -0.17]}, "with_spin_orbit": {"sizes_of_spin_moments_μB": {"Nb": 0.17}}, "without_it_on_the_same_k_points": {"sizes_of_spin_moments_μB": {"Nb": 0.17}}, "list_of_orders": [{"order": "the ground state's order (spins opposed in none of the Nb–Nb pairs at 4.63 Å and all at 6.91 Å)", "energy_meV_per_magnetic_atom": -1.5}, {"order": "spins opposed in 2/3 of the Nb–Nb pairs at 4.63 Å and all at 6.91 Å", "energy_meV_per_magnetic_atom": -0.1}, {"order": "parallel spins", "energy_meV_per_magnetic_atom": 0}, {"order": "spins opposed in 2/3 of the Nb–Nb pairs at 4.63 Å and none at 6.91 Å", "energy_meV_per_magnetic_atom": 1.2}]}, "structure": {"cell": {"a": 7.554, "c": 6.912}, "sites": [["Nb", "3d", 0.2043, 0.7957, 0], ["I", "1a", 0, 0, 0.2087], ["I", "3d", 0.5002, 0.4998, 0.2762], ["I", "3d", 0.8306, 0.1694, 0.7719], ["Cl", "1b", "1/3", "2/3", 0.7419]], "relaxed_in": "r²SCAN+rVV10", "starting_structure": "a calculated one from the Alexandria database"}, "ground_state": {"method": "r²SCAN+rVV10", "program": "dft", "energy_above_hull_meV_per_atom": 21}, "notes_on_the_results": {"notes": ["By their coarse meshes of k-points, the list's energies can be several meV off.", "Spins are parallel out to 6.60 Å, and opposed in all of the Nb–Nb pairs at 6.91 Å and in all at 7.50 Å. The spins form alternating (001) layers, 6.9 Å apart.", "This is the lowest state found from 14 collinear starts. The list's distances and energies, per Nb, are from rougher runs with fewer k-points, on the structure relaxed from parallel spins. With the full k-points, and relaxed only where that promised a gain, this state lies 1.5 meV per Nb below parallel spins. Relaxing this order promised next to no gain, so its structure is the one to which the parallel start relaxed. The list leaves out the state without moments, which lies at +36.", "In r²SCAN+rVV10, a gap as narrow as this crystal's is often half the real one, or less."]}}